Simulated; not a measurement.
{"formula": "Sr2Cu3AuAs4", "space_group": "P-4m2", "property": "orbital make-up of the electronic states", "method": {"name": "r²SCAN, with Löwdin's projections of the states", "program": "our DFT code", "known_error": "In our tests on 61 crystals, our DFT code and VASP agreed within 0.05 eV on a centre and 1 point on a share nine times in ten, but another choice of orbitals often changes a share by 10 to 60% of itself, and typically moves a centre by 0.1 eV, or by 0.3 for an early metal's d and 0.7 for a metal's p."}, "notes": ["Our DFT code projects the states on free atoms' orbitals, made orthogonal by Löwdin's method, and our own script averages over energy, so counts and shares are approximate.", "A shell's centre is the mean energy of the middle 80% of its filled states, over all its element's atoms, and its marks are the means around their 10% and 90% points. Its count includes its share of the bonds, so a formally empty shell has one too.", "Energies are from the Fermi level, and states are counted down to −12 eV, or −17 for As 4s and As 4p. A shell may have gaps between its marks, so its centre is a mean and needn't be a level. Weight in a distant band can pull a mark far out, and the centre too.", "Densities of states are of both spins, and are converged to about 5%, except beside narrow peaks and in dips. Those at the Fermi level are averaged over about 0.1 eV, so beside a steep edge they take in its tail.", "The rest of the states lies in shells that aren't named, such as most elements' outer s, or in no orbital, as between the atoms. Most metals' empty p shells aren't projected on, so their neighbours' counts and shares take in part of that weight.", "The empty d shell of Sr is projected on for the shares, and not for the counts.", "The d shell of Sr is wide enough to take in part of the neighbours' states, so its weight at the Fermi level can be too high.", "These states are calculated without spin–orbit coupling, which would split Au 5d."], "structure": {"cell": {"a": 4.377, "c": 10.149}, "sites": [["Sr", "2g", 0, 0.5, 0.2514], ["Cu", "1a", 0, 0, 0], ["Cu", "2g", 0, 0.5, 0.6184], ["Au", "1b", 0.5, 0.5, 0], ["As", "1c", 0.5, 0.5, 0.5], ["As", "1d", 0, 0, 0.5], ["As", "2g", 0, 0.5, 0.858]], "relaxed_in": "r²SCAN", "starting_structure": "a calculated one from the Alexandria database"}, "values": {"filled_shells": {"Cu 3d": {"electrons_per_atom": 9.7, "centre_eV": -3.12, "lower_mark_eV": -4.3, "upper_mark_eV": -1.9}, "Au 5d": {"electrons_per_atom": 9.7, "centre_eV": -4.89, "lower_mark_eV": -5.9, "upper_mark_eV": -2.6}, "As 4s": {"electrons_per_atom": 1.8, "centre_eV": -11.16, "lower_mark_eV": -12.5, "upper_mark_eV": -5.1}, "As 4p": {"electrons_per_atom": 4.2, "centre_eV": -3.39, "lower_mark_eV": -6.0, "upper_mark_eV": -0.7}}, "states_at_the_fermi_level_per_eV_per_atom": 0.37, "mean_states_per_eV_per_atom_in_ranges_from_the_fermi_level": {"−1.5 to 0 eV": 0.47, "−0.3 to 0 eV": 0.4, "0 to 0.3 eV": 0.3, "0 to 1.5 eV": 0.17}, "shares_at_the_fermi_level_percent": {"As 4p": 59, "Cu 3d": 18, "Sr 4d": 9, "Au 5d": 6, "As 4s": 3, "the rest": 5}, "states_at_the_fermi_level_per_eV_per_atom_of_its_element": {"Sr 4d": 0.17, "Cu 3d": 0.22, "Au 5d": 0.21, "As 4s": 0.027, "As 4p": 0.55}}, "ground_state": {"method": "r²SCAN", "program": "our DFT code", "energy_above_hull_meV_per_atom": 36, "magnetic_order": "none"}, "notes_on_the_results": {"notes": ["Within 1.5 eV of the Fermi level the density of states, per eV and atom and averaged over about 0.1 eV, is highest (0.64) at −1.20 eV. Within 1.5 eV of the Fermi level it is lowest (0.11) at +0.80 eV."]}, "run_times": {"this_property": ["Our DFT code, r²SCAN single point with density of states, 2 runs (10 atoms, 256 k-points, 1,575-point k-mesh for the density of states): 33 to 37 s each on 16 vCPUs (AMD EPYC).", "Of these, the runs added for the analysis of the shells (methods run: r²SCAN) used 9.9 vCPU-minutes.", "Of these, the runs added for the analysis of the Fermi level (methods run: r²SCAN) used 8.8 vCPU-minutes.", "A calculation may also rest on runs that weren't added for it."]}}